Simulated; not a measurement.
{"material": "BeCu on AlGaN₂(0001)", "family": "contacts to nitride semiconductors", "design": {"semiconductor": "AlGaN2", "face": "(0001)", "contact": "BeCu"}, "name": "BeCu on AlGaN₂(0001)", "semiconductor": "AlGaN2", "semiconductor_face": "(0001)", "contact": "BeCu", "contact_structure": "relaxed from COD 9008807", "contact_space_group": "Pm-3m", "spin": "none, so any magnetic order is left out", "terminating_element": null, "segregated_element": null, "method": "Periodic cells of alternating semiconductor and contact, each with two interfaces and its own orientation of the contact, which takes the strain. The learned potential PET-MAD chose each cell's endings and arrangement. Our DFT code then relaxed all but the semiconductor's middle in r²SCAN (PAW, 480 eV). A barrier joins r²SCAN's Fermi level to the bulk's HSE06 band edges through the electrostatic potential in that middle, with spin–orbit coupling in the valence edge. It is the named face's, and the interface energy is the mean of that face's and the opposite one's. The interface energy is against the bulk semiconductor and the strained contact, whose strain energy is the learned potential's, at the chemical potentials given, which are in the middle of any range that is left free, and against the pure element for any added atoms. That with no reservoir has each cell at the potentials that favour it least, of those that the two crystals allow with the difference between the two mixed elements held as given. A relaxation has settled once its forces are under 0.12 eV/Å and the next step promises under 0.03 eV, or once they are under 0.35 eV/Å and two steps have gained under 0.03 eV.", "check_against_measurements": {"summary": "This method failed its comparison with measurements on such contacts. Against published electron barriers of 13 contacts on GaN and AlN, it was 1.16 eV off (root mean square), though studies of n-type and p-type layers differ by more than that among themselves. Within one study, the difference between two contacts was 1.00 eV off, which is worse than the 0.42 eV of predicting none. AlGaN₂, BN, most compounds and interface energies are unchecked. That comparison came before the search was made to favour stoichiometric faces, and a rerun of most of its cases was still worse than predicting none. The calculated gaps of GaN and AlN are 3.15 and 5.61 eV, against a measured 3.43 (Liu et al., MRS Proceedings) and 6.02 (Physical Review B 82, 075208, 2010). So these values are this method's, and aren't known to be a real contact's.", "properties": {}}, "notes": ["across this face the ordered alloy is a stack of pure planes, and each face is tried with only three of its four endings, so which parent compound's layer the contact meets, and a surplus of up to a plane, needn't be a preference", "on this polar face the barrier is rough, as the potential's slope in the semiconductor's middle is followed in a straight line to the face", "every interface is clean and at 0 K; the search lets the outer 3 to 4 Å of each crystal mix, which for a reactive metal can take up most or all of the contact, as that may be only 11 Å thick", "the search is short and can miss the lowest arrangement, and the barriers have no image lowering or band bending", "the k-mesh is shifted to leave out the zone's centre, so states at a band's very edge aren't sampled; a negative barrier means that the Fermi level lies in the band, and its size is rough", "VASP supplied the band edges' small steps from the k-mesh to the true extrema, and the spin–orbit shift", "the two mixed elements' chemical potentials differ as the energies of formation of AlN and GaN do, or as nearly as the contact allows", "in choosing the cells, any more or less N than a stoichiometric face has was priced at whichever end of the semiconductor's range of chemical potentials favours it least", "AlGaN₂ is an ordered crystal, which stands for the alloy with equal parts", "the search could add or remove outer atoms, so the element that meets the contact needn't be the one that usually ends this face"], "caution": "Some of these results are doubtful; see the notes after them.", "electron_barrier_eV": 0.85, "hole_barrier_eV": 3.33, "hse06_band_gap_eV": 4.18, "interface_energy_J_per_m2": 0.12, "interface_energy_with_no_reservoir_J_per_m2": 0.97, "values_are": "means over the cells", "cells_without_a_result": 0, "barrier_standard_error_eV": 0.16, "barrier_standard_error_is": "from the 0.27 eV by which such a contact's cells usually scatter", "chemical_potentials_against_the_elements_eV": {"Al": -2.6, "Ga": -0.65, "N": -0.65, "Be": -0.11, "Cu": -0.11}, "cells": [{"contact_face": "(100)", "contact_strains_percent": [1.9, -1.9], "area_angstrom2": 42.8, "formula": "Al20Be37Cu30Ga19N45", "electron_barrier_eV": 0.83, "hole_barrier_eV": 3.35, "interface_energy_J_per_m2": 0.13, "rough_electron_barrier_at_the_opposite_face_eV": 3.35, "k_mesh": [6, 4, 1], "largest_force_eV_per_angstrom": 0.085, "relaxation_settled": true, "thickest_mixed_layer_angstrom": 0.8, "contact_atoms": 67, "contact_atoms_over_3.6_angstrom_from_the_semiconductors": 42, "structure_from_the_learned_potential": {"lattice_angstrom": [[0.0, 5.448, 0.0], [-7.864, -2.724, 0.0], [-2.669, -1.403, 36.377]], "species": ["Be", "Be", "Be", "Be", "Be", "Be", "Cu", "Cu", "Cu", "Cu", "Cu", "Cu", "Be", "Be", "Be", "Be", "Be", "N", "N", "N", "N", "N", "Ga", "Ga", "Ga", "Ga", "Be", "N", "N", "N", "N", "N", "Al", "Al", "Al", "Al", "Al", "N", "N", "N", "N", "N", "Ga", "Ga", "Ga", "Ga", "Ga", "N", "N", "N", "N", "N", "Al", "Al", "Al", "Al", "Al", "N", "N", "N", "N", "N", "Ga", "Ga", "Ga", "Ga", "Ga", "N", "N", "N", "N", "N", "Al", "Al", "Al", "Al", "Al", "N", "N", "N", "N", "N", "Ga", "Ga", "Ga", "Ga", "Ga", "Al", "N", "N", "N", "N", "N", "Al", "Al", "Al", "Al", "Be", "Be", "Be", "Be", "N", "N", "N", "N", "N", "Be", "Be", "Be", "Cu", "Cu", "Cu", "Cu", "Cu", "Cu", "Be", "Be", "Be", "Be", "Be", "Be", "Cu", "Cu", "Cu", "Cu", "Cu", "Cu", "Be", "Be", "Be", "Be", "Be", "Be", "Cu", "Cu", "Cu", "Cu", "Cu", "Cu", "Be", "Be", "Be", "Be", "Be", "Be", "Cu", "Cu", "Cu", "Cu", "Cu", "Cu"], "cartesian_positions_angstrom": [[-6.282, -0.014, -14.933], [-1.058, 2.71, -14.894], [-3.642, -0.011, -14.897], [-3.664, 2.732, -14.859], [-6.281, 2.727, -14.852], [-1.035, 0.011, -14.862], [-2.347, 4.094, -13.561], [-2.353, 1.367, -13.557], [-7.605, 1.3, -13.561], [-4.962, 1.3, -13.56], [-7.594, -1.313, -13.522], [-4.969, -1.312, -13.525], [-3.6, 0.008, -12.053], [-1.11, 2.74, -12.053], [-6.288, 0.128, -11.98], [-4.857, 2.645, -11.85], [-7.724, 2.638, -11.848], [-3.169, -0.019, -10.521], [-1.55, 2.706, -10.522], [-6.291, 0.131, -10.387], [-4.826, 2.684, -10.313], [-7.758, 2.685, -10.312], [-1.557, 4.541, -9.846], [-3.162, 1.816, -9.847], [-4.772, -0.901, -9.783], [-7.81, -0.901, -9.784], [-6.291, 1.812, -9.691], [-6.291, 1.81, -7.928], [-1.586, 4.533, -7.894], [-3.131, 1.808, -7.895], [-4.716, -0.901, -7.853], [-0.002, 1.824, -7.853], [-7.841, 2.708, -7.348], [-4.74, 2.706, -7.348], [-6.291, 0.032, -7.316], [-1.575, 2.723, -7.303], [-3.142, -0.001, -7.303], [-6.292, 0.001, -5.415], [-3.142, 0.003, -5.414], [-4.718, 2.722, -5.434], [-0.002, -0.003, -5.435], [-1.577, 2.726, -5.414], [-7.863, -0.912, -4.768], [-4.72, -0.912, -4.768], [-6.291, 1.818, -4.768], [-1.568, 4.544, -4.761], [-3.152, 1.82, -4.76], [-7.864, -0.908, -2.798], [-4.718, -0.908, -2.798], [-6.291, 1.816, -2.798], [-1.573, 4.54, -2.798], [-3.145, 1.816, -2.798], [-6.291, 0.0, -2.226], [-3.145, 0.0, -2.226], [-4.718, 2.724, -2.226], [0.0, 0.0, -2.226], [-1.573, 2.724, -2.226], [-6.291, 0.0, -0.334], [-3.145, 0.0, -0.334], [-4.718, 2.724, -0.334], [0.0, 0.0, -0.334], [-1.573, 2.724, -0.334], [-7.864, -0.908, 0.334], [-4.718, -0.908, 0.334], [-6.291, 1.816, 0.334], [-1.573, 4.54, 0.334], [-3.145, 1.816, 0.334], [-7.864, -0.908, 2.3], [-4.718, -0.908, 2.3], [-6.291, 1.816, 2.3], [-1.573, 4.54, 2.3], [-3.145, 1.816, 2.3], [-6.291, 0.0, 2.872], [-3.145, 0.0, 2.872], [-4.718, 2.724, 2.872], [0.0, 0.0, 2.872], [-1.573, 2.724, 2.872], [-6.296, -0.003, 4.794], [-3.147, 0.004, 4.77], [-4.718, 2.727, 4.771], [-0.004, 0.006, 4.793], [-1.571, 2.718, 4.792], [-7.865, -0.906, 5.426], [-4.707, -0.909, 5.409], [-6.285, 1.822, 5.401], [-1.585, 4.541, 5.405], [-3.156, 1.814, 5.415], [-1.646, 2.74, 7.936], [-4.688, -0.907, 7.389], [0.004, 1.81, 7.507], [-6.28, 1.822, 7.386], [-1.595, 4.534, 7.384], [-3.178, 1.818, 7.398], [-6.215, 0.023, 7.91], [-4.729, 2.745, 7.964], [-7.875, -2.789, 7.909], [-3.143, 0.013, 7.977], [0.047, 1.931, 9.518], [-1.025, 4.076, 10.472], [-3.94, 1.397, 10.506], [-6.425, 1.626, 10.273], [-6.389, -0.018, 9.814], [-4.814, 2.784, 9.899], [-7.923, -2.718, 9.834], [-3.089, 0.078, 9.894], [-1.442, 2.584, 9.834], [-5.947, -1.465, 10.488], [-1.634, 0.92, 10.261], [-3.677, -1.388, 10.527], [-7.657, 2.705, 12.044], [-5.033, 2.654, 12.157], [-7.596, -0.007, 12.194], [-5.018, -0.047, 12.264], [-2.355, 2.666, 12.066], [-2.42, -0.109, 12.176], [-3.695, 3.972, 13.454], [-6.356, -1.466, 13.467], [-1.083, 1.294, 13.458], [-1.064, 4.061, 13.433], [-6.359, 1.389, 13.484], [-3.674, 1.364, 13.453], [-5.024, -0.043, 14.841], [-7.631, -0.043, 14.83], [-2.363, 2.683, 14.832], [-5.004, 2.682, 14.846], [-7.66, 2.683, 14.853], [-2.418, -0.054, 14.823], [-3.698, 4.034, 16.167], [-6.332, -1.414, 16.163], [-1.091, 1.315, 16.164], [-3.695, 1.324, 16.159], [-6.334, 1.327, 16.164], [-1.086, 4.043, 16.17], [-5.018, -0.043, 17.49], [-7.639, -0.046, 17.506], [-2.39, 2.679, 17.512], [-5.015, 2.679, 17.498], [-7.644, 2.682, 17.513], [-2.396, -0.043, 17.504], [-3.706, 4.043, 18.822], [-6.33, -1.406, 18.826], [-1.086, 1.32, 18.842], [-3.702, 1.316, 18.827], [-6.33, 1.317, 18.822], [-1.086, 4.038, 18.836], [-5.019, -0.043, 20.152], [-7.631, -0.036, 20.184], [-2.404, 2.688, 20.185], [-5.016, 2.68, 20.153], [-7.634, 2.672, 20.175], [-2.401, -0.052, 20.176]]}, "structure_relaxed_in_r2scan": {"lattice_angstrom": [[0.0, 5.448, 0.0], [-7.864, -2.724, 0.0], [-2.609, -1.39, 36.497]], "species": ["Be", "Be", "Be", "Be", "Be", "Be", "Cu", "Cu", "Cu", "Cu", "Cu", "Cu", "Be", "Be", "Be", "Be", "Be", "N", "N", "N", "N", "N", "Ga", "Ga", "Ga", "Ga", "Be", "N", "N", "N", "N", "N", "Al", "Al", "Al", "Al", "Al", "N", "N", "N", "N", "N", "Ga", "Ga", "Ga", "Ga", "Ga", "N", "N", "N", "N", "N", "Al", "Al", "Al", "Al", "Al", "N", "N", "N", "N", "N", "Ga", "Ga", "Ga", "Ga", "Ga", "N", "N", "N", "N", "N", "Al", "Al", "Al", "Al", "Al", "N", "N", "N", "N", "N", "Ga", "Ga", "Ga", "Ga", "Ga", "Al", "N", "N", "N", "N", "N", "Al", "Al", "Al", "Al", "Be", "Be", "Be", "Be", "N", "N", "N", "N", "N", "Be", "Be", "Be", "Cu", "Cu", "Cu", "Cu", "Cu", "Cu", "Be", "Be", "Be", "Be", "Be", "Be", "Cu", "Cu", "Cu", "Cu", "Cu", "Cu", "Be", "Be", "Be", "Be", "Be", "Be", "Cu", "Cu", "Cu", "Cu", "Cu", "Cu", "Be", "Be", "Be", "Be", "Be", "Be", "Cu", "Cu", "Cu", "Cu", "Cu", "Cu"], "cartesian_positions_angstrom": [[-6.283, -0.005, -14.915], [-1.057, 2.724, -14.88], [-3.632, -0.009, -14.88], [-3.672, 2.742, -14.849], [-6.28, 2.738, -14.862], [-1.021, 0.016, -14.85], [-2.34, 4.097, -13.564], [-2.353, 1.372, -13.566], [-7.589, 1.315, -13.552], [-4.965, 1.306, -13.553], [-7.587, -1.301, -13.524], [-4.976, -1.307, -13.529], [-3.604, 0.017, -12.047], [-1.098, 2.719, -12.042], [-6.283, 0.131, -11.958], [-4.827, 2.652, -11.86], [-7.778, 2.686, -11.862], [-3.164, -0.025, -10.528], [-1.55, 2.699, -10.527], [-6.289, 0.128, -10.382], [-4.823, 2.68, -10.326], [-7.758, 2.679, -10.327], [-1.552, 4.534, -9.845], [-3.164, 1.812, -9.845], [-4.773, -0.909, -9.782], [-7.804, -0.909, -9.779], [-6.292, 1.806, -9.703], [-6.29, 1.812, -7.926], [-1.586, 4.533, -7.888], [-3.132, 1.808, -7.888], [-4.716, -0.901, -7.846], [-0.002, 1.823, -7.844], [-7.84, 2.705, -7.346], [-4.741, 2.706, -7.346], [-6.29, 0.035, -7.317], [-1.576, 2.723, -7.303], [-3.142, -0.001, -7.303], [-6.29, 0.002, -5.411], [-3.142, 0.002, -5.409], [-4.718, 2.72, -5.428], [-0.0, -0.003, -5.428], [-1.576, 2.726, -5.409], [-7.862, -0.912, -4.774], [-4.719, -0.912, -4.774], [-6.291, 1.818, -4.772], [-1.568, 4.543, -4.766], [-3.15, 1.819, -4.766], [-7.864, -0.908, -2.798], [-4.718, -0.908, -2.798], [-6.291, 1.816, -2.798], [-1.573, 4.54, -2.798], [-3.145, 1.816, -2.798], [-6.291, 0.0, -2.226], [-3.145, 0.0, -2.226], [-4.718, 2.724, -2.226], [0.0, 0.0, -2.226], [-1.573, 2.724, -2.226], [-6.291, 0.0, -0.334], [-3.145, 0.0, -0.334], [-4.718, 2.724, -0.334], [0.0, 0.0, -0.334], [-1.573, 2.724, -0.334], [-7.864, -0.908, 0.334], [-4.718, -0.908, 0.334], [-6.291, 1.816, 0.334], [-1.573, 4.54, 0.334], [-3.145, 1.816, 0.334], [-7.864, -0.908, 2.3], [-4.718, -0.908, 2.3], [-6.291, 1.816, 2.3], [-1.573, 4.54, 2.3], [-3.145, 1.816, 2.3], [-6.291, 0.0, 2.872], [-3.145, 0.0, 2.872], [-4.718, 2.724, 2.872], [0.0, 0.0, 2.872], [-1.573, 2.724, 2.872], [-6.301, -0.004, 4.781], [-3.155, 0.0, 4.773], [-4.729, 2.722, 4.77], [-0.012, -0.006, 4.779], [-1.584, 2.716, 4.779], [-7.876, -0.914, 5.422], [-4.722, -0.914, 5.422], [-6.298, 1.816, 5.418], [-1.591, 4.533, 5.421], [-3.163, 1.814, 5.429], [-1.623, 2.72, 7.963], [-4.724, -0.912, 7.391], [-0.018, 1.798, 7.419], [-6.304, 1.817, 7.395], [-1.609, 4.525, 7.393], [-3.185, 1.822, 7.4], [-6.278, 0.003, 7.93], [-4.744, 2.739, 7.989], [-7.895, -2.767, 7.935], [-3.172, 0.008, 7.98], [0.057, 1.884, 9.807], [-0.962, 4.043, 10.541], [-3.938, 1.403, 10.538], [-6.397, 1.679, 10.276], [-6.406, 0.002, 9.817], [-4.834, 2.776, 9.912], [-7.96, -2.695, 9.86], [-3.127, 0.099, 9.866], [-1.434, 2.568, 9.852], [-5.791, -1.341, 10.558], [-1.683, 0.884, 10.247], [-3.588, -1.335, 10.627], [-7.602, 2.73, 12.112], [-4.95, 2.699, 12.22], [-7.484, 0.037, 12.299], [-4.931, -0.04, 12.385], [-2.259, 2.696, 12.112], [-2.348, -0.068, 12.293], [-3.603, 3.976, 13.528], [-6.294, -1.456, 13.542], [-1.007, 1.338, 13.526], [-0.995, 4.069, 13.504], [-6.269, 1.438, 13.558], [-3.596, 1.414, 13.523], [-4.948, -0.022, 14.906], [-7.556, -0.012, 14.91], [-2.296, 2.709, 14.904], [-4.935, 2.713, 14.913], [-7.597, 2.702, 14.914], [-2.344, -0.032, 14.891], [-3.632, 4.056, 16.269], [-6.269, -1.395, 16.255], [-1.02, 1.339, 16.251], [-3.629, 1.349, 16.252], [-6.264, 1.359, 16.257], [-1.019, 4.069, 16.268], [-4.954, -0.019, 17.568], [-7.57, -0.025, 17.586], [-2.32, 2.699, 17.583], [-4.948, 2.701, 17.584], [-7.581, 2.705, 17.593], [-2.336, -0.017, 17.58], [-3.636, 4.061, 18.911], [-6.264, -1.385, 18.918], [-1.026, 1.342, 18.934], [-3.637, 1.342, 18.921], [-6.272, 1.344, 18.917], [-1.024, 4.061, 18.93], [-4.958, -0.021, 20.281], [-7.566, -0.021, 20.317], [-2.342, 2.707, 20.316], [-4.952, 2.7, 20.276], [-7.57, 2.698, 20.3], [-2.344, -0.026, 20.306]]}}, {"contact_face": "(100)", "contact_strains_percent": [2.9, 1.9], "area_angstrom2": 60.0, "formula": "Al28Be49Cu40Ga27N63", "electron_barrier_eV": 0.75, "hole_barrier_eV": 3.43, "interface_energy_J_per_m2": 0.16, "rough_electron_barrier_at_the_opposite_face_eV": 2.91, "k_mesh": [6, 2, 1], "largest_force_eV_per_angstrom": 0.02, "relaxation_settled": true, "thickest_mixed_layer_angstrom": 0.8, "contact_atoms": 89, "contact_atoms_over_3.6_angstrom_from_the_semiconductors": 56, "structure_from_the_learned_potential": {"lattice_angstrom": [[0.0, 5.448, 0.0], [-11.009, -2.724, 0.0], [-4.023, 1.366, 36.003]], "species": ["Be", "Be", "Be", "Be", "Be", "Be", "Be", "Be", "Cu", "Cu", "Cu", "Cu", "Cu", "Cu", "Cu", "Cu", "Be", "Be", "Be", "Be", "Be", "Be", "Be", "N", "N", "N", "N", "N", "N", "N", "Ga", "Ga", "Ga", "Ga", "Ga", "Ga", "Be", "N", "N", "N", "N", "N", "N", "N", "Al", "Al", "Al", "Al", "Al", "Al", "Al", "N", "N", "N", "N", "N", "N", "N", "Ga", "Ga", "Ga", "Ga", "Ga", "Ga", "Ga", "N", "N", "N", "N", "N", "N", "N", "Al", "Al", "Al", "Al", "Al", "Al", "Al", "N", "N", "N", "N", "N", "N", "N", "Ga", "Ga", "Ga", "Ga", "Ga", "Ga", "Ga", "N", "N", "N", "N", "N", "N", "N", "Al", "Al", "Al", "Al", "Al", "Al", "Al", "N", "N", "N", "N", "N", "N", "N", "Ga", "Ga", "Ga", "Ga", "Ga", "Ga", "Ga", "Al", "N", "N", "N", "N", "N", "N", "Al", "Al", "Al", "Al", "Al", "N", "Al", "Be", "Be", "Be", "Be", "N", "N", "N", "N", "N", "N", "Be", "N", "Be", "Be", "Be", "Be", "Cu", "Cu", "Cu", "Cu", "Cu", "Cu", "Cu", "Cu", "Be", "Be", "Be", "Be", "Be", "Be", "Be", "Be", "Cu", "Cu", "Cu", "Cu", "Cu", "Cu", "Cu", "Cu", "Be", "Be", "Be", "Be", "Be", "Be", "Be", "Be", "Cu", "Cu", "Cu", "Cu", "Cu", "Cu", "Cu", "Cu", "Be", "Be", "Be", "Be", "Be", "Be", "Be", "Be", "Cu", "Cu", "Cu", "Cu", "Cu", "Cu", "Cu", "Cu"], "cartesian_positions_angstrom": [[-7.887, 2.723, -14.871], [-10.636, 2.71, -14.845], [-5.134, 2.712, -14.822], [-2.429, 0.006, -14.811], [-2.34, 2.737, -14.806], [-7.888, -0.003, -14.787], [-5.111, 0.02, -14.753], [-10.66, 0.017, -14.771], [-9.282, -1.426, -13.552], [-1.03, 1.307, -13.536], [-6.498, -1.422, -13.546], [-1.038, 4.167, -13.532], [-3.73, 4.038, -13.52], [-3.716, 1.44, -13.517], [-9.254, 1.415, -13.517], [-6.523, 1.419, -13.51], [-2.667, 0.013, -12.074], [-10.707, 2.745, -12.082], [-5.071, 2.739, -12.08], [-2.036, 2.734, -12.07], [-7.878, 2.872, -11.996], [-6.411, -0.084, -11.845], [-9.251, -0.104, -11.84], [-3.117, -0.016, -10.528], [-1.602, 2.709, -10.524], [-4.764, 2.709, -10.507], [-10.97, 2.71, -10.504], [-7.866, 2.866, -10.4], [-6.397, -0.033, -10.311], [-9.325, -0.032, -10.308], [-10.983, -0.904, -9.852], [-4.741, -0.907, -9.849], [-3.186, 1.799, -9.838], [-1.536, 4.524, -9.835], [-9.371, 1.832, -9.794], [-6.361, 1.831, -9.792], [-7.861, -0.911, -9.692], [-7.863, -0.913, -7.928], [-0.017, 1.811, -7.898], [-3.152, 1.81, -7.896], [-4.7, -0.914, -7.897], [-1.566, 4.534, -7.894], [-9.437, 1.825, -7.856], [-6.29, 1.825, -7.856], [-9.412, -0.014, -7.35], [-6.314, -0.014, -7.349], [-7.864, 2.758, -7.314], [-1.572, 2.716, -7.313], [-3.145, -0.007, -7.312], [0.006, 0.002, -7.304], [-4.724, 2.725, -7.303], [-9.44, -0.003, -5.437], [-6.289, -0.003, -5.436], [-7.865, 2.726, -5.415], [-3.144, 0.001, -5.424], [-4.715, 2.725, -5.417], [-0.006, 0.002, -5.418], [-1.576, 2.724, -5.425], [-11.004, -0.904, -4.762], [-7.864, -0.905, -4.767], [-9.435, 1.812, -4.767], [-4.724, -0.904, -4.762], [-6.294, 1.812, -4.767], [-1.574, 4.54, -4.756], [-3.146, 1.816, -4.756], [-11.009, -0.908, -2.798], [-7.864, -0.908, -2.798], [-9.436, 1.816, -2.798], [-4.718, -0.908, -2.798], [-6.291, 1.816, -2.798], [-1.573, 4.54, -2.798], [-3.145, 1.816, -2.798], [-9.436, 0.0, -2.226], [-6.291, 0.0, -2.226], [-7.864, 2.724, -2.226], [-3.145, 0.0, -2.226], [-4.718, 2.724, -2.226], [0.0, 0.0, -2.226], [-1.573, 2.724, -2.226], [-9.436, 0.0, -0.334], [-6.291, 0.0, -0.334], [-7.864, 2.724, -0.334], [-3.145, 0.0, -0.334], [-4.718, 2.724, -0.334], [0.0, 0.0, -0.334], [-1.573, 2.724, -0.334], [-11.009, -0.908, 0.334], [-7.864, -0.908, 0.334], [-9.436, 1.816, 0.334], [-4.718, -0.908, 0.334], [-6.291, 1.816, 0.334], [-1.573, 4.54, 0.334], [-3.145, 1.816, 0.334], [-11.009, -0.908, 2.3], [-7.864, -0.908, 2.3], [-9.436, 1.816, 2.3], [-4.718, -0.908, 2.3], [-6.291, 1.816, 2.3], [-1.573, 4.54, 2.3], [-3.145, 1.816, 2.3], [-9.436, 0.0, 2.872], [-6.291, 0.0, 2.872], [-7.864, 2.724, 2.872], [-3.145, 0.0, 2.872], [-4.718, 2.724, 2.872], [0.0, 0.0, 2.872], [-1.573, 2.724, 2.872], [-9.444, 0.009, 4.792], [-6.288, -0.005, 4.789], [-7.871, 2.738, 4.783], [-3.127, -0.009, 4.78], [-4.719, 2.708, 4.768], [-0.009, 0.009, 4.78], [-1.579, 2.727, 4.784], [-11.023, -0.904, 5.431], [-7.872, -0.894, 5.414], [-9.45, 1.834, 5.414], [-4.696, -0.925, 5.379], [-6.302, 1.822, 5.392], [-1.556, 4.533, 5.446], [-3.144, 1.805, 5.412], [-6.203, -0.006, 7.835], [-6.318, 1.807, 7.381], [-3.17, 1.778, 7.4], [-0.025, 1.839, 7.418], [-7.857, -0.871, 7.461], [-4.673, -0.961, 7.36], [-9.448, 1.86, 7.39], [-3.117, -0.037, 7.94], [-4.746, 2.675, 7.92], [-7.88, 2.725, 7.944], [-9.495, 0.068, 7.933], [-1.608, 2.69, 8.002], [-1.533, 4.522, 7.464], [-10.99, -2.682, 8.025], [-7.783, -0.618, 9.556], [-4.604, -0.998, 10.063], [-2.171, 4.099, 10.291], [-9.374, 1.793, 10.185], [-4.932, 2.596, 9.865], [-8.001, 3.077, 9.857], [-1.888, 2.52, 9.913], [-3.207, -0.127, 9.861], [-9.206, 0.161, 9.825], [-10.742, -2.498, 9.914], [-3.326, 1.61, 10.203], [-6.148, -0.266, 9.773], [-9.496, -1.437, 10.312], [-5.799, 1.212, 10.478], [-6.409, 3.458, 10.319], [-0.869, 1.318, 10.493], [-2.318, 0.012, 12.168], [-10.5, 0.041, 12.112], [-7.81, 0.067, 12.132], [-2.196, 2.696, 12.128], [-7.832, 2.706, 11.99], [-4.924, 2.727, 12.068], [-10.656, 2.724, 12.046], [-4.974, -0.01, 12.306], [-0.875, 1.365, 13.388], [-6.403, 1.427, 13.3], [-9.186, -1.4, 13.342], [-6.426, -1.417, 13.325], [-0.919, 4.104, 13.407], [-3.632, 1.427, 13.451], [-3.599, 4.015, 13.449], [-9.182, 1.438, 13.374], [-2.22, 2.718, 14.739], [-5.062, 2.733, 14.707], [-7.778, 2.736, 14.661], [-10.546, 2.736, 14.686], [-2.294, 0.017, 14.745], [-5.044, 0.001, 14.759], [-7.785, 0.008, 14.662], [-10.507, 0.014, 14.709], [-0.872, 1.363, 16.014], [-3.66, 1.392, 16.008], [-6.432, 1.372, 15.99], [-9.145, 1.384, 15.975], [-0.884, 4.101, 16.008], [-3.649, 4.066, 16.002], [-6.432, -1.359, 15.992], [-9.15, -1.368, 15.974], [-2.263, 2.731, 17.318], [-5.047, 2.73, 17.302], [-7.786, 2.734, 17.299], [-10.52, 2.729, 17.305], [-2.276, 0.008, 17.311], [-5.038, 0.009, 17.299], [-7.794, 0.006, 17.288], [-10.512, 0.01, 17.31], [-0.886, 1.369, 18.595], [-3.653, 1.371, 18.582], [-6.424, 1.366, 18.584], [-9.142, 1.374, 18.591], [-0.888, 4.09, 18.587], [-3.665, 4.09, 18.583], [-6.412, -1.351, 18.584], [-9.158, -1.36, 18.59], [-2.286, 2.743, 19.894], [-5.037, 2.725, 19.888], [-7.778, 2.742, 19.895], [-10.528, 2.715, 19.901], [-2.276, -0.009, 19.889], [-5.037, 0.016, 19.88], [-7.786, 0.0, 19.894], [-10.514, 0.02, 19.902]]}, "structure_relaxed_in_r2scan": {"lattice_angstrom": [[0.0, 5.448, 0.0], [-11.009, -2.724, 0.0], [-4.02, 1.374, 36.078]], "species": ["Be", "Be", "Be", "Be", "Be", "Be", "Be", "Be", "Cu", "Cu", "Cu", "Cu", "Cu", "Cu", "Cu", "Cu", "Be", "Be", "Be", "Be", "Be", "Be", "Be", "N", "N", "N", "N", "N", "N", "N", "Ga", "Ga", "Ga", "Ga", "Ga", "Ga", "Be", "N", "N", "N", "N", "N", "N", "N", "Al", "Al", "Al", "Al", "Al", "Al", "Al", "N", "N", "N", "N", "N", "N", "N", "Ga", "Ga", "Ga", "Ga", "Ga", "Ga", "Ga", "N", "N", "N", "N", "N", "N", "N", "Al", "Al", "Al", "Al", "Al", "Al", "Al", "N", "N", "N", "N", "N", "N", "N", "Ga", "Ga", "Ga", "Ga", "Ga", "Ga", "Ga", "N", "N", "N", "N", "N", "N", "N", "Al", "Al", "Al", "Al", "Al", "Al", "Al", "N", "N", "N", "N", "N", "N", "N", "Ga", "Ga", "Ga", "Ga", "Ga", "Ga", "Ga", "Al", "N", "N", "N", "N", "N", "N", "Al", "Al", "Al", "Al", "Al", "N", "Al", "Be", "Be", "Be", "Be", "N", "N", "N", "N", "N", "N", "Be", "N", "Be", "Be", "Be", "Be", "Cu", "Cu", "Cu", "Cu", "Cu", "Cu", "Cu", "Cu", "Be", "Be", "Be", "Be", "Be", "Be", "Be", "Be", "Cu", "Cu", "Cu", "Cu", "Cu", "Cu", "Cu", "Cu", "Be", "Be", "Be", "Be", "Be", "Be", "Be", "Be", "Cu", "Cu", "Cu", "Cu", "Cu", "Cu", "Cu", "Cu", "Be", "Be", "Be", "Be", "Be", "Be", "Be", "Be", "Cu", "Cu", "Cu", "Cu", "Cu", "Cu", "Cu", "Cu"], "cartesian_positions_angstrom": [[-7.89, 2.741, -14.844], [-10.649, 2.709, -14.821], [-5.126, 2.706, -14.786], [-2.444, 0.006, -14.803], [-2.316, 2.748, -14.793], [-7.891, -0.009, -14.77], [-5.107, 0.036, -14.729], [-10.676, 0.027, -14.755], [-9.292, -1.43, -13.533], [-1.034, 1.302, -13.532], [-6.492, -1.418, -13.534], [-1.044, 4.179, -13.523], [-3.724, 4.036, -13.519], [-3.696, 1.452, -13.517], [-9.252, 1.417, -13.513], [-6.546, 1.424, -13.506], [-2.659, 0.029, -12.072], [-10.699, 2.748, -12.069], [-5.077, 2.724, -12.078], [-2.035, 2.74, -12.068], [-7.878, 2.878, -11.978], [-6.394, -0.06, -11.851], [-9.262, -0.106, -11.842], [-3.114, -0.018, -10.532], [-1.604, 2.708, -10.524], [-4.764, 2.704, -10.509], [-10.969, 2.707, -10.499], [-7.865, 2.869, -10.388], [-6.395, -0.032, -10.316], [-9.325, -0.03, -10.312], [-10.98, -0.905, -9.851], [-4.742, -0.911, -9.853], [-3.187, 1.797, -9.84], [-1.535, 4.522, -9.835], [-9.366, 1.834, -9.789], [-6.364, 1.832, -9.788], [-7.86, -0.917, -9.698], [-7.862, -0.912, -7.919], [-0.016, 1.813, -7.888], [-3.153, 1.811, -7.888], [-4.7, -0.913, -7.89], [-1.566, 4.536, -7.885], [-9.437, 1.825, -7.842], [-6.29, 1.824, -7.842], [-9.412, -0.014, -7.35], [-6.314, -0.014, -7.35], [-7.864, 2.758, -7.314], [-1.573, 2.718, -7.314], [-3.146, -0.006, -7.313], [0.006, 0.003, -7.304], [-4.724, 2.726, -7.304], [-9.438, -0.003, -5.428], [-6.288, -0.004, -5.429], [-7.863, 2.726, -5.408], [-3.144, 0.0, -5.418], [-4.713, 2.725, -5.41], [-0.005, 0.002, -5.41], [-1.575, 2.724, -5.418], [-11.004, -0.905, -4.768], [-7.863, -0.905, -4.772], [-9.434, 1.811, -4.774], [-4.723, -0.905, -4.768], [-6.293, 1.811, -4.774], [-1.573, 4.54, -4.763], [-3.145, 1.816, -4.763], [-11.009, -0.908, -2.798], [-7.864, -0.908, -2.798], [-9.436, 1.816, -2.798], [-4.718, -0.908, -2.798], [-6.291, 1.816, -2.798], [-1.573, 4.54, -2.798], [-3.145, 1.816, -2.798], [-9.436, 0.0, -2.226], [-6.291, 0.0, -2.226], [-7.864, 2.724, -2.226], [-3.145, 0.0, -2.226], [-4.718, 2.724, -2.226], [0.0, 0.0, -2.226], [-1.573, 2.724, -2.226], [-9.436, 0.0, -0.334], [-6.291, 0.0, -0.334], [-7.864, 2.724, -0.334], [-3.145, 0.0, -0.334], [-4.718, 2.724, -0.334], [0.0, 0.0, -0.334], [-1.573, 2.724, -0.334], [-11.009, -0.908, 0.334], [-7.864, -0.908, 0.334], [-9.436, 1.816, 0.334], [-4.718, -0.908, 0.334], [-6.291, 1.816, 0.334], [-1.573, 4.54, 0.334], [-3.145, 1.816, 0.334], [-11.009, -0.908, 2.3], [-7.864, -0.908, 2.3], [-9.436, 1.816, 2.3], [-4.718, -0.908, 2.3], [-6.291, 1.816, 2.3], [-1.573, 4.54, 2.3], [-3.145, 1.816, 2.3], [-9.436, 0.0, 2.872], [-6.291, 0.0, 2.872], [-7.864, 2.724, 2.872], [-3.145, 0.0, 2.872], [-4.718, 2.724, 2.872], [0.0, 0.0, 2.872], [-1.573, 2.724, 2.872], [-9.445, 0.009, 4.78], [-6.282, -0.004, 4.774], [-7.868, 2.729, 4.769], [-3.126, -0.012, 4.776], [-4.721, 2.705, 4.766], [-0.005, 0.01, 4.778], [-1.578, 2.725, 4.781], [-11.018, -0.903, 5.446], [-7.868, -0.9, 5.408], [-9.444, 1.832, 5.425], [-4.699, -0.928, 5.395], [-6.303, 1.816, 5.413], [-1.554, 4.532, 5.456], [-3.146, 1.804, 5.424], [-6.229, -0.024, 7.873], [-6.325, 1.804, 7.394], [-3.168, 1.779, 7.395], [-0.012, 1.843, 7.424], [-7.857, -0.882, 7.379], [-4.682, -0.962, 7.353], [-9.442, 1.861, 7.39], [-3.125, -0.044, 7.954], [-4.746, 2.676, 7.952], [-7.883, 2.754, 7.964], [-9.448, 0.059, 7.945], [-1.605, 2.69, 8.022], [-1.532, 4.522, 7.455], [-10.988, -2.684, 8.041], [-7.752, -0.573, 9.826], [-4.586, -0.924, 10.231], [-2.165, 4.122, 10.317], [-9.357, 1.818, 10.204], [-4.912, 2.549, 9.878], [-8.001, 3.107, 9.878], [-1.892, 2.539, 9.916], [-3.187, -0.112, 9.846], [-9.188, 0.185, 9.824], [-10.746, -2.481, 9.919], [-3.331, 1.624, 10.165], [-6.139, -0.276, 9.778], [-9.523, -1.411, 10.302], [-5.75, 1.161, 10.56], [-6.368, 3.398, 10.284], [-0.86, 1.353, 10.538], [-2.359, 0.018, 12.21], [-10.467, 0.023, 12.207], [-7.796, 0.086, 12.296], [-2.176, 2.725, 12.159], [-7.792, 2.735, 12.035], [-4.972, 2.78, 12.125], [-10.655, 2.726, 12.072], [-5.009, 0.0, 12.417], [-0.892, 1.36, 13.431], [-6.398, 1.484, 13.405], [-9.173, -1.422, 13.429], [-6.433, -1.431, 13.448], [-0.918, 4.13, 13.467], [-3.63, 1.466, 13.503], [-3.606, 4.014, 13.498], [-9.201, 1.501, 13.443], [-2.22, 2.738, 14.799], [-5.042, 2.74, 14.79], [-7.785, 2.739, 14.767], [-10.567, 2.762, 14.766], [-2.304, 0.026, 14.8], [-5.04, 0.023, 14.842], [-7.785, 0.033, 14.764], [-10.518, 0.022, 14.776], [-0.892, 1.376, 16.082], [-3.639, 1.418, 16.079], [-6.426, 1.409, 16.08], [-9.168, 1.415, 16.046], [-0.887, 4.116, 16.067], [-3.648, 4.07, 16.074], [-6.427, -1.363, 16.068], [-9.159, -1.367, 16.045], [-2.256, 2.75, 17.405], [-5.034, 2.74, 17.392], [-7.792, 2.75, 17.395], [-10.541, 2.745, 17.402], [-2.282, 0.015, 17.39], [-5.034, 0.027, 17.37], [-7.796, 0.021, 17.365], [-10.516, 0.022, 17.392], [-0.896, 1.389, 18.696], [-3.648, 1.385, 18.674], [-6.431, 1.387, 18.675], [-9.14, 1.395, 18.692], [-0.893, 4.098, 18.694], [-3.671, 4.105, 18.69], [-6.401, -1.342, 18.668], [-9.156, -1.352, 18.677], [-2.295, 2.753, 20.004], [-5.04, 2.729, 19.988], [-7.767, 2.766, 19.992], [-10.534, 2.734, 20.004], [-2.277, 0.007, 19.99], [-5.046, 0.04, 19.969], [-7.785, 0.005, 19.988], [-10.496, 0.028, 20.003]]}}, {"contact_face": "(100)", "contact_strains_percent": [5.7, -2.8], "area_angstrom2": 51.4, "formula": "Al24Be43Cu35Ga23N54", "electron_barrier_eV": 0.97, "hole_barrier_eV": 3.22, "interface_energy_J_per_m2": 0.06, "rough_electron_barrier_at_the_opposite_face_eV": 2.37, "k_mesh": [4, 4, 1], "largest_force_eV_per_angstrom": 0.054, "relaxation_settled": true, "thickest_mixed_layer_angstrom": 1.1, "contact_atoms": 78, "contact_atoms_over_3.6_angstrom_from_the_semiconductors": 49, "structure_from_the_learned_potential": {"lattice_angstrom": [[-6.291, 0.0, 0.0], [1.573, -8.172, 0.0], [0.662, 1.914, 36.197]], "species": ["Be", "Be", "Be", "Be", "Be", "Be", "Be", "Cu", "Cu", "Cu", "Cu", "Cu", "Cu", "Cu", "Be", "Be", "Be", "Be", "Be", "Be", "N", "N", "N", "N", "N", "N", "Ga", "Ga", "Ga", "Ga", "Ga", "Be", "N", "N", "N", "N", "N", "N", "Al", "Al", "Al", "Al", "Al", "Al", "N", "N", "N", "N", "N", "N", "Ga", "Ga", "Ga", "Ga", "Ga", "Ga", "N", "N", "N", "N", "N", "N", "Al", "Al", "Al", "Al", "Al", "Al", "N", "N", "N", "N", "N", "N", "Ga", "Ga", "Ga", "Ga", "Ga", "Ga", "N", "N", "N", "N", "N", "N", "Al", "Al", "Al", "Al", "Al", "Al", "N", "N", "N", "N", "N", "N", "Ga", "Ga", "Ga", "Ga", "Ga", "Ga", "Al", "Al", "N", "N", "N", "N", "N", "N", "Al", "Al", "Al", "Al", "Be", "Be", "Be", "Be", "Be", "N", "N", "N", "N", "N", "N", "Be", "Be", "Be", "Cu", "Cu", "Cu", "Cu", "Cu", "Cu", "Cu", "Be", "Be", "Be", "Be", "Be", "Be", "Be", "Cu", "Cu", "Cu", "Cu", "Cu", "Cu", "Cu", "Be", "Be", "Be", "Be", "Be", "Be", "Be", "Cu", "Cu", "Cu", "Cu", "Cu", "Cu", "Cu", "Be", "Be", "Be", "Be", "Be", "Be", "Be", "Cu", "Cu", "Cu", "Cu", "Cu", "Cu", "Cu"], "cartesian_positions_angstrom": [[-1.7, -8.17, -14.847], [-3.081, -5.882, -14.82], [-1.93, -2.285, -14.772], [-4.455, -3.438, -14.778], [-5.758, -1.183, -14.752], [-0.58, -4.692, -14.75], [0.729, -6.996, -14.766], [-2.555, -4.056, -13.553], [-4.886, -5.246, -13.542], [-1.281, -6.464, -13.493], [-0.062, -2.917, -13.468], [-3.801, -1.657, -13.436], [-1.388, -0.568, -13.412], [-3.608, -7.622, -13.386], [-4.502, -3.412, -12.162], [-3.066, -5.634, -12.066], [-1.896, -2.531, -12.07], [-0.131, -5.352, -11.998], [-1.686, -8.162, -11.937], [-5.48, -1.347, -11.422], [-4.811, -2.756, -10.687], [-1.627, -2.728, -10.502], [-3.161, -5.474, -10.475], [-0.01, -5.502, -10.438], [-6.095, -0.218, -10.383], [-3.223, -0.069, -10.344], [-4.698, -6.492, -9.901], [-3.216, -3.614, -9.854], [-0.036, -3.643, -9.849], [-1.546, -0.916, -9.806], [-1.592, -6.389, -9.788], [-4.641, -0.661, -9.541], [-4.72, -6.38, -7.924], [-4.69, -0.897, -7.906], [-3.171, -3.63, -7.916], [-0.005, -3.626, -7.912], [-1.576, -6.351, -7.857], [-1.562, -0.916, -7.863], [-6.27, -0.016, -7.317], [-3.164, -5.453, -7.322], [0.012, -5.454, -7.325], [-3.137, -0.007, -7.295], [-4.727, -2.696, -7.327], [-1.584, -2.729, -7.314], [-3.153, -5.445, -5.432], [-4.724, -2.722, -5.435], [0.005, -5.445, -5.434], [-1.579, -2.731, -5.429], [-1.568, -8.171, -5.411], [0.004, -0.001, -5.425], [-4.72, -6.358, -4.758], [-0.001, -3.632, -4.76], [-1.573, -6.35, -4.763], [-3.154, -3.632, -4.759], [-4.716, -0.907, -4.757], [-1.568, -0.91, -4.759], [-4.718, -6.356, -2.798], [0.0, -3.632, -2.798], [-1.573, -6.356, -2.798], [-3.145, -3.632, -2.798], [-4.718, -0.908, -2.798], [-1.573, -0.908, -2.798], [-3.145, -5.448, -2.226], [-4.718, -2.724, -2.226], [0.0, -5.448, -2.226], [-1.573, -2.724, -2.226], [-1.573, -8.172, -2.226], [0.0, 0.0, -2.226], [-3.145, -5.448, -0.334], [-4.718, -2.724, -0.334], [0.0, -5.448, -0.334], [-1.573, -2.724, -0.334], [-1.573, -8.172, -0.334], [0.0, 0.0, -0.334], [-4.718, -6.356, 0.334], [0.0, -3.632, 0.334], [-1.573, -6.356, 0.334], [-3.145, -3.632, 0.334], [-4.718, -0.908, 0.334], [-1.573, -0.908, 0.334], [-4.718, -6.356, 2.3], [0.0, -3.632, 2.3], [-1.573, -6.356, 2.3], [-3.145, -3.632, 2.3], [-4.718, -0.908, 2.3], [-1.573, -0.908, 2.3], [-3.145, -5.448, 2.872], [-4.718, -2.724, 2.872], [0.0, -5.448, 2.872], [-1.573, -2.724, 2.872], [-1.573, -8.172, 2.872], [0.0, 0.0, 2.872], [-3.16, -5.448, 4.788], [-4.712, -2.733, 4.782], [-0.002, -5.446, 4.79], [-1.575, -2.721, 4.775], [-1.57, -8.162, 4.769], [0.004, 0.001, 4.793], [-4.727, -6.355, 5.427], [-0.005, -3.623, 5.411], [-1.584, -6.35, 5.41], [-3.134, -3.634, 5.427], [-4.7, -0.915, 5.39], [-1.582, -0.906, 5.403], [-0.071, -5.404, 7.939], [-6.258, -0.082, 7.86], [-3.113, -3.638, 7.428], [-0.01, -3.608, 7.398], [-4.745, -6.378, 7.484], [-1.598, -6.338, 7.386], [-4.671, -0.936, 7.381], [-1.581, -0.891, 7.388], [-1.561, -2.684, 7.988], [-4.701, -2.755, 7.913], [-3.132, -5.436, 7.99], [-1.564, -8.134, 7.952], [1.422, -6.526, 9.49], [-0.016, -2.758, 10.518], [-1.423, -0.749, 10.253], [-4.641, -1.029, 10.064], [-0.969, -6.528, 10.494], [-1.533, -2.417, 9.892], [-4.677, -2.741, 9.845], [-3.485, -5.609, 9.848], [-1.675, -8.027, 9.883], [0.127, -5.553, 9.824], [-4.557, -8.192, 9.809], [-3.028, -2.958, 10.332], [-4.82, -4.634, 10.339], [-3.168, -7.169, 10.411], [-1.801, -2.29, 12.161], [-4.381, -3.192, 12.208], [-1.646, -8.201, 12.033], [0.731, -6.908, 12.262], [-5.735, -0.937, 12.274], [-0.345, -4.534, 12.124], [-2.892, -5.277, 11.797], [-4.741, -5.075, 13.392], [-3.443, -7.242, 13.29], [0.043, -2.769, 13.48], [-2.425, -3.975, 13.48], [-1.272, -6.252, 13.253], [-1.401, -0.484, 13.468], [-3.716, -1.561, 13.539], [-0.482, -4.581, 14.77], [-4.334, -3.33, 14.83], [-1.836, -2.214, 14.818], [0.871, -6.83, 14.763], [-2.975, -5.681, 14.829], [-5.691, -0.946, 14.809], [-1.649, -7.924, 14.761], [-2.398, -3.936, 16.123], [0.058, -2.77, 16.086], [-3.746, -1.548, 16.086], [-1.052, -6.261, 16.146], [-4.876, -5.091, 16.125], [-1.336, -0.402, 16.085], [-3.522, -7.415, 16.139], [-0.496, -4.501, 17.447], [-4.316, -3.318, 17.441], [-1.846, -2.166, 17.442], [0.856, -6.844, 17.431], [-2.972, -5.668, 17.457], [-5.685, -1.005, 17.423], [-1.622, -8.005, 17.454], [-2.406, -3.92, 18.763], [0.063, -2.75, 18.75], [-3.767, -1.574, 18.754], [-1.047, -6.254, 18.762], [-4.888, -5.074, 18.751], [-1.29, -0.411, 18.755], [-3.525, -7.446, 18.75], [-0.504, -4.494, 20.086], [-4.312, -3.325, 20.082], [-1.848, -2.158, 20.092], [0.882, -6.833, 20.077], [-2.992, -5.697, 20.074], [-5.685, -1.004, 20.081], [-1.614, -8.002, 20.093]]}, "structure_relaxed_in_r2scan": {"lattice_angstrom": [[-6.291, 0.0, 0.0], [1.573, -8.172, 0.0], [0.612, 1.902, 36.292]], "species": ["Be", "Be", "Be", "Be", "Be", "Be", "Be", "Cu", "Cu", "Cu", "Cu", "Cu", "Cu", "Cu", "Be", "Be", "Be", "Be", "Be", "Be", "N", "N", "N", "N", "N", "N", "Ga", "Ga", "Ga", "Ga", "Ga", "Be", "N", "N", "N", "N", "N", "N", "Al", "Al", "Al", "Al", "Al", "Al", "N", "N", "N", "N", "N", "N", "Ga", "Ga", "Ga", "Ga", "Ga", "Ga", "N", "N", "N", "N", "N", "N", "Al", "Al", "Al", "Al", "Al", "Al", "N", "N", "N", "N", "N", "N", "Ga", "Ga", "Ga", "Ga", "Ga", "Ga", "N", "N", "N", "N", "N", "N", "Al", "Al", "Al", "Al", "Al", "Al", "N", "N", "N", "N", "N", "N", "Ga", "Ga", "Ga", "Ga", "Ga", "Ga", "Al", "Al", "N", "N", "N", "N", "N", "N", "Al", "Al", "Al", "Al", "Be", "Be", "Be", "Be", "Be", "N", "N", "N", "N", "N", "N", "Be", "Be", "Be", "Cu", "Cu", "Cu", "Cu", "Cu", "Cu", "Cu", "Be", "Be", "Be", "Be", "Be", "Be", "Be", "Cu", "Cu", "Cu", "Cu", "Cu", "Cu", "Cu", "Be", "Be", "Be", "Be", "Be", "Be", "Be", "Cu", "Cu", "Cu", "Cu", "Cu", "Cu", "Cu", "Be", "Be", "Be", "Be", "Be", "Be", "Be", "Cu", "Cu", "Cu", "Cu", "Cu", "Cu", "Cu"], "cartesian_positions_angstrom": [[-1.643, -8.184, -14.806], [-3.065, -5.882, -14.789], [-1.899, -2.289, -14.745], [-4.44, -3.442, -14.754], [-5.723, -1.188, -14.728], [-0.548, -4.7, -14.718], [0.763, -6.992, -14.737], [-2.533, -4.059, -13.526], [-4.86, -5.246, -13.506], [-1.266, -6.451, -13.467], [-0.053, -2.929, -13.456], [-3.747, -1.69, -13.429], [-1.338, -0.567, -13.396], [-3.57, -7.638, -13.391], [-4.531, -3.395, -12.147], [-3.068, -5.68, -12.06], [-1.832, -2.48, -12.063], [-0.13, -5.294, -12.003], [-1.673, -8.141, -11.933], [-5.502, -1.318, -11.452], [-4.806, -2.725, -10.67], [-1.629, -2.722, -10.495], [-3.155, -5.466, -10.477], [-0.012, -5.482, -10.439], [-6.092, -0.204, -10.365], [-3.218, -0.061, -10.34], [-4.701, -6.48, -9.91], [-3.215, -3.607, -9.858], [-0.032, -3.626, -9.845], [-1.542, -0.903, -9.802], [-1.59, -6.382, -9.79], [-4.637, -0.683, -9.556], [-4.722, -6.379, -7.914], [-4.687, -0.902, -7.9], [-3.169, -3.632, -7.904], [-0.007, -3.624, -7.894], [-1.575, -6.35, -7.844], [-1.564, -0.914, -7.847], [-6.266, -0.016, -7.327], [-3.165, -5.455, -7.325], [0.012, -5.452, -7.327], [-3.139, -0.006, -7.299], [-4.726, -2.696, -7.33], [-1.585, -2.726, -7.313], [-3.151, -5.444, -5.425], [-4.722, -2.72, -5.427], [0.005, -5.445, -5.425], [-1.579, -2.731, -5.418], [-1.568, -8.17, -5.403], [0.006, -0.0, -5.419], [-4.718, -6.358, -4.765], [0.0, -3.632, -4.766], [-1.572, -6.35, -4.77], [-3.154, -3.632, -4.764], [-4.715, -0.906, -4.763], [-1.567, -0.909, -4.766], [-4.718, -6.356, -2.798], [0.0, -3.632, -2.798], [-1.573, -6.356, -2.798], [-3.145, -3.632, -2.798], [-4.718, -0.908, -2.798], [-1.573, -0.908, -2.798], [-3.145, -5.448, -2.226], [-4.718, -2.724, -2.226], [0.0, -5.448, -2.226], [-1.573, -2.724, -2.226], [-1.573, -8.172, -2.226], [0.0, 0.0, -2.226], [-3.145, -5.448, -0.334], [-4.718, -2.724, -0.334], [0.0, -5.448, -0.334], [-1.573, -2.724, -0.334], [-1.573, -8.172, -0.334], [0.0, 0.0, -0.334], [-4.718, -6.356, 0.334], [0.0, -3.632, 0.334], [-1.573, -6.356, 0.334], [-3.145, -3.632, 0.334], [-4.718, -0.908, 0.334], [-1.573, -0.908, 0.334], [-4.718, -6.356, 2.3], [0.0, -3.632, 2.3], [-1.573, -6.356, 2.3], [-3.145, -3.632, 2.3], [-4.718, -0.908, 2.3], [-1.573, -0.908, 2.3], [-3.145, -5.448, 2.872], [-4.718, -2.724, 2.872], [0.0, -5.448, 2.872], [-1.573, -2.724, 2.872], [-1.573, -8.172, 2.872], [0.0, 0.0, 2.872], [-3.152, -5.443, 4.77], [-4.711, -2.734, 4.776], [-0.007, -5.444, 4.773], [-1.575, -2.719, 4.77], [-1.568, -8.163, 4.762], [0.006, -0.003, 4.772], [-4.724, -6.354, 5.423], [-0.006, -3.625, 5.43], [-1.584, -6.35, 5.427], [-3.132, -3.636, 5.445], [-4.7, -0.914, 5.406], [-1.578, -0.903, 5.421], [-0.047, -5.429, 7.953], [-6.255, -0.048, 7.882], [-3.115, -3.636, 7.427], [-0.01, -3.616, 7.398], [-4.734, -6.366, 7.395], [-1.601, -6.342, 7.388], [-4.676, -0.93, 7.369], [-1.577, -0.888, 7.384], [-1.559, -2.683, 8.025], [-4.706, -2.748, 7.937], [-3.155, -5.446, 8.008], [-1.565, -8.139, 7.983], [1.388, -6.559, 9.731], [-0.041, -2.802, 10.583], [-1.41, -0.759, 10.288], [-4.676, -1.056, 10.165], [-0.943, -6.515, 10.589], [-1.546, -2.422, 9.91], [-4.69, -2.754, 9.839], [-3.51, -5.622, 9.863], [-1.681, -8.038, 9.894], [0.111, -5.557, 9.818], [-4.567, -8.193, 9.803], [-3.046, -2.938, 10.408], [-4.834, -4.584, 10.345], [-3.094, -7.174, 10.373], [-1.817, -2.295, 12.237], [-4.393, -3.233, 12.292], [-1.658, -8.194, 12.1], [0.671, -6.939, 12.4], [-5.728, -0.94, 12.362], [-0.349, -4.543, 12.237], [-2.922, -5.335, 11.821], [-4.735, -5.112, 13.453], [-3.472, -7.239, 13.348], [0.028, -2.774, 13.546], [-2.443, -4.0, 13.519], [-1.341, -6.232, 13.299], [-1.42, -0.528, 13.557], [-3.709, -1.592, 13.586], [-0.501, -4.608, 14.828], [-4.346, -3.358, 14.883], [-1.851, -2.252, 14.895], [0.863, -6.85, 14.857], [-2.994, -5.69, 14.909], [-5.699, -0.958, 14.875], [-1.664, -7.932, 14.817], [-2.428, -3.958, 16.223], [0.056, -2.798, 16.171], [-3.757, -1.561, 16.168], [-1.096, -6.28, 16.249], [-4.897, -5.094, 16.219], [-1.372, -0.425, 16.165], [-3.502, -7.433, 16.238], [-0.519, -4.519, 17.523], [-4.336, -3.329, 17.514], [-1.856, -2.189, 17.527], [0.848, -6.86, 17.508], [-3.004, -5.682, 17.556], [-5.711, -1.022, 17.496], [-1.629, -8.03, 17.548], [-2.432, -3.933, 18.854], [0.054, -2.771, 18.846], [-3.791, -1.592, 18.85], [-1.064, -6.268, 18.845], [-4.915, -5.086, 18.85], [-1.306, -0.425, 18.845], [-3.536, -7.47, 18.844], [-0.523, -4.515, 20.214], [-4.329, -3.335, 20.205], [-1.862, -2.178, 20.204], [0.864, -6.851, 20.189], [-3.002, -5.711, 20.193], [-5.713, -1.018, 20.2], [-1.633, -8.022, 20.21]]}}], "notes_on_the_results": {"notes": ["in cells 1, 2 and 3 one or more of the contact's atoms have at least four N neighbours, as in their nitride, which the mixed layer's thickness can miss; the barrier is that of this reacted interface", "in cells 1, 2 and 3 the two interfaces together hold much more N than the semiconductor's formula gives, as the search could add and remove atoms; a real contact with less N to draw on could have another barrier", "the search could add or remove atoms at the chemical potentials given, as if from a reservoir, and the interface energy includes what that gained; had the two crystals been their only source, with pure elements left over or the alloy's proportions shifted, the same cells would give 0.97 J/m², or less if those elements reacted in turn"]}, "run_times": ["structure search with the learned potential PET-MAD, 7 runs (118 to 207 atoms): 606 to 1,159 s each on 16 vCPUs (AMD EPYC, Intel Xeon).", "r²SCAN relaxation in our DFT code, 3 runs (151 to 207 atoms): 281 to 636 s each on 16 vCPUs (Intel Xeon).", "r²SCAN single point in our DFT code (151 atoms): 718 s on 16 vCPUs (AMD EPYC).", "r²SCAN single point in our DFT code, 2 runs (179 to 207 atoms): 218 to 265 s each on 16 vCPUs (Intel Xeon)."]}